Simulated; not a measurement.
{"formula": "YNi2Cu", "space_group": "R-3m", "property": "optical response and colour of a metal", "method": {"name": "r²SCAN", "program": "dft", "known_error": "In our tests on 21 metals, its reflectance near 633 nm missed the measured one by 4 percentage points in the median, but by 19 to 28 in copper, TiN and AuAl₂, and in an earlier test by 38 in VN."}, "notes": ["The spectrum is that of independent particles, without local fields or spin–orbit coupling. The free electrons' damping isn't calculated, but taken as 0.1 eV. The transitions between bands are smeared by 0.1 eV, and their lifetimes, which would smooth peaks and dips, are left out.", "A reflectance is a flat surface's at normal incidence, and the colour is that of its mirror reflection in daylight. They and ε are means over polarisations. The film is free-standing and has that mean ε, and the sunlight is AM1.5G. The sphere is far smaller than the wavelength, and a value for a range is a mean over photon energy.", "r²SCAN puts the filled d bands of Cu too high, so any transitions from them begin too low, in a true metal by some tenths of an eV.", "The lowest plasmon is taken as the first energy at which ε₁ rises through zero with an ε₂ under 2, or under 5 if that zero is sharp. The strongest peak of energy loss can lie far higher. Over 8 eV ε₁ often grazes zero, so the plasmon can be many eV wide, and another zero could have counted. Its energy hasn't been tested against measurement."], "structure": {"cell": {"a": 4.052, "c": 13.444}, "sites": [["Y", "3a", 0, 0, 0], ["Ni", "6c", 0, 0, 0.1976], ["Cu", "3b", 0, 0, 0.5]], "relaxed_in": "r²SCAN", "starting_structure": "a calculated one from the Alexandria database"}, "values": {"unscreened_plasma_energy_of_free_electrons_eV": 4.77, "least_unscreened_plasma_energy_over_polarisations_eV": 3.68, "polarisation_of_plasmon_and_onset": "across c", "lowest_plasmon_eV": 11.74, "interband_onset_eV": null, "reflectance_percent": {"450 nm": 58, "550 nm": 59, "633 nm": 61, "650 nm": 61}, "permittivity_at_633_nm": {"ε1": -4.8, "ε2": 19}, "interband_ε2": {"0.5 eV": 71, "0.75 eV": 52, "1 eV": 21, "1.25 eV": 21, "1.5 eV": 24, "2 eV": 18, "3 eV": 10, "5 eV": 4.7}, "plasmonic_quality_−ε1/ε2_at_633_nm": 0.25, "colour_CIELAB": {"L*": 81, "a*": 1, "b*": 1, "C*": 2}, "sunlight_absorbed_by_an_opaque_piece_percent": 38, "daylight_through_a_10_nm_film_percent": 26, "width_of_hyperbolic_range_eV": 0.0, "absorption_of_a_small_sphere_in_water_um2_per_um3": {"400 to 700 nm": 18, "700 to 1350 nm": 4.9}, "mean_interband_ε2_from_800_to_2500_nm": 35}, "ground_state": {"method": "r²SCAN", "program": "dft", "energy_above_hull_meV_per_atom": 86, "magnetic_order": "none"}, "notes_on_the_results": {"notes": ["The free electrons' plasma energy is 4.77 eV (5.2 across c and 3.7 along c). The plasmon is given for light polarised across c, where the crystal conducts best. That polarisation's ε₁ first rises through zero at 8.09 eV, but with an ε₂ of 2.1 that is too damped to count as a plasmon. With such a loss a zero counts only if its width is under a fifth of its energy, and this one's width is 3.42 eV. The lowest zero that is sharp, or has little loss, is the plasmon at 11.74 eV.", "Up to 8 eV, the mean ε₂ of the transitions between bands has a local peak of 71 at 0.5 eV. For light polarised across c, the ε₂ of the transitions between bands is already over 1 at 0.3 eV, the lowest energy that is looked at, so no onset is given. A clear window, in which it stays under 1 just above the plasmon, is looked for only where the plasmon lies under 5 eV.", "At 633 nm, by axis, ε is −10 + 17i across c and 6.4 + 22i along c. Depending on the polarisation, it reflects 65% across c and 51% along c, a contrast of 14 points.", "The absorption of a small sphere of it in water has no strong, clear peak between 0.5 and 5 eV, but rises to 111 μm² per μm³ by 5 eV. The sphere's plasmon needs ε₁ near −3.5 and a small ε₂.", "From 0.93 eV to 2.60 eV, ε₁ is negative for one polarisation and positive for another, and that is the widest of several such stretches. But to count as hyperbolic it has to be larger in size than ε₂ in both, and no such range is 0.05 eV wide. Within that stretch it comes nearest at 1.20 eV, where ε is −15 + 23i across c and 10 + 16i along c.", "The remaining notes are on the crystal's structure and ground state.", "Another structure of this formula, one from Alexandria in space group R-3m too but with its atoms arranged differently, lies 83 meV per atom below the crystal."]}, "run_times": {"this_property": ["r²SCAN single point with independent-particle optics (4 atoms, 11×11×11 k-mesh, 69 bands, k·p interpolation between the k-points): 59 s on 4 vCPUs (Intel Xeon)."]}}